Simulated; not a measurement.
{"formula": "VRuSi", "space_group": "Ima2", "property": "Mössbauer parameters", "of": {"nucleus": "99Ru"}, "method": {"name": "r²SCAN", "program": "dft", "known_error": "In our tests its isomer shifts missed 11 measured ones by 0.06 mm/s on average, of a range of 1.9."}, "notes": ["The parameters are for atoms at rest. Velocities are for the γ ray of 89.4 keV. The coupling is eQVzz, for the excited level's tabulated quadrupole moment Q of +231 mb (Stone, IAEA, INDC(NDS)-0833, 2021). A site's number counts its element's sites in the structure's order.", "The hyperfine field rests on the calculated magnetic order, leaves out its orbital and dipolar parts, which can be as large, and isn't given as a value. In our tests on two oxides, with parallel spins, it was 0.9 and 2.9 times the measured one.", "The isomer shift is against Ru metal, from the density at the nucleus by a straight line that is fitted to the measured shifts of 11 sites. Four of those are complex ions, which we calculated in salts of our own choice. We haven't compared this nucleus's calculated couplings with measured ones.", "The gradients are those of the magnetic state, whose order, uneven filling of the orbitals or slight distortion can give a site a gradient or an asymmetry that the structure's symmetry forbids.", "The remaining notes are on the crystal's structure and ground state.", "r²SCAN can give a metal moments that are too large, or that the real one lacks, and can choose the wrong order.", "r²SCAN's large moments on V made several metals' volumes over 5% too large in our tests."], "structure": {"cell": {"a": 6.824, "b": 11.066, "c": 6.405}, "sites": [["V", "4b", 0.25, 0.0066, 0], ["V", "4b", 0.25, 0.2167, 0.3749], ["V", "4b", 0.25, 0.6931, 0.8862], ["Ru", "4a", 0, 0, 0.3349], ["Ru", "8c", 0.0404, 0.6292, 0.2148], ["Si", "4b", 0.25, 0.0337, 0.6014], ["Si", "8c", 0.0084, 0.6665, 0.585]], "relaxed_in": "r²SCAN", "starting_structure": "a guess, made by putting other elements into another crystal's structure, and relaxing or resizing it with learned potentials"}, "values": {"sites": {"Ru1": {"isomer_shift_mm_per_s": -0.21, "quadrupole_coupling_mm_per_s": 0.59, "Vzz_1e21_V_per_m2": 7.61, "asymmetry": 0.0, "Vzz_axis": "along a", "contact_hyperfine_field_T": null}, "Ru2": {"isomer_shift_mm_per_s": -0.16, "quadrupole_coupling_mm_per_s": 0.16, "Vzz_1e21_V_per_m2": 2.07, "asymmetry": 0.03, "Vzz_axis": "at 85° to its shortest bond (to Si)", "contact_hyperfine_field_T": null}}, "mean_isomer_shift_mm_per_s": -0.18}, "ground_state": {"method": "r²SCAN", "program": "dft", "energy_above_hull_meV_per_atom": 52, "magnetic_order": "antiferromagnetic"}, "notes_on_the_results": {"notes": ["At Ru1 the calculation gives a contact hyperfine field of size 10.1 T.", "At Ru2 the calculation gives a contact hyperfine field of size 4.5 T.", "By Löwdin's projections, Ru1's d orbitals hold 7.45 electrons, and dxy + dx²−y² − (dxz + dyz)/2 − dz² is −0.03, with z along the axis of Vzz; Ru2's d orbitals hold 7.46 electrons, and dxy + dx²−y² − (dxz + dyz)/2 − dz² is +0.03, with z along the axis of Vzz. These counts move charge from anions to cations, so they compare only between sites with like neighbours, and to about 0.03 electron. A positive imbalance makes Vzz more positive, but uneven p orbitals, which aren't counted, often outweigh it."]}, "run_times": {"this_property": ["r²SCAN single point with electric field gradients, 2 runs (36 atoms, spin-polarised): 4.2 min (120 k-points) and 4.3 min (192 k-points) on 16 vCPUs.", "r²SCAN single point (36 atoms, 192 k-points, spin-polarised): 8.0 min on 16 vCPUs (Intel Xeon).", "Together these used 4.4 vCPU-hours."]}}